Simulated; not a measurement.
{"step": "Ga• + NH₃ → Ga–NH₂ + H", "site": "a dangling bond on Ga, backed by three As", "place": "1.0 Å into the GaAs from interface 2, the lower (110) face of GaAs under HfO₂", "stack": "HfO₂ on GaAs(110)", "series": ["a molecule that passivates one dangling bond and frees an H atom (at H104, a dangling bond on Ga, backed by three As) in a stack of HfO₂ on GaAs(110), by the molecule", "the step X• + NH₃ → X–NH₂ + H (X is the site's own atom), at the dangling bonds in a stack of HfO₂ on GaAs(110)"], "model": "The clean cell has 217 atoms and is 11.3 × 12.0 Å in the plane. It repeats 16 Å of GaAs and 11 Å of amorphous HfO₂, with no vacuum. The cell is a periodic stack of 16 Å of GaAs(110), at its own r²SCAN lattice in the plane, and 11 Å of amorphous HfO₂, of about 9.7 g/cm³. The channel's two faces have 10 As–Hf, 10 Ga–O, 2 Ga–H and 2 As–H bonds. The film has just enough oxygen to close every shell. The learned potentials NEP89 and PET-MAD melted the film and cooled it over about 160 ps, with restraints that kept the faces' chosen bonds, the layers and a small dipole, and kept it from crystallising. It was chosen from several such quenches for a clean gap and a weak field in the channel, in r²SCAN. r²SCAN made and undid 12 defects in it, to let it settle, and relaxed its atoms and its period. A real interface has many local structures, and this is only one model. Its faces' As was allowed to bond to the film's metal but not to O, which sets a large dipole. One As atom there is threefold. In HSE06 the film's bands, and probably its defects' levels with them, lie 1.1 eV lower against the channel than on a cation-terminated (001) face, and the barrier for electrons is 1.0 eV in place of 2.1.", "method": "Plane-wave PAW DFT in our DFT code, with waves that fade out about a cutoff of 510 eV and end at 561, the one k-point (¼, ¼, ¼) and 0.01 eV of Gaussian smearing. A model of springs sketched routes for this step, with its possible partners and the sides from which they meet. A learned potential followed those, and proposed 4 routes. The meta-GGA r²SCAN took a single point at each one's top, and relaxed the ends of each, with all atoms free in a fixed lattice. It ran a climbing-image nudged elastic band of five inner images on 1 of them. The screened hybrid HSE06 then relaxed that route's ends and band again. The values in the double range-separated hybrid HISS and the long-range corrected hybrid LC-ωPBE are single points on HSE06's structures. The values in r²SCAN+rVV10 and the GGA RPBE are single points on r²SCAN's structures. The periodic images of each stage's fitted dipole are removed by this study's own model of layered dielectrics. Every functional's start, top and end were solved with a search for lower electronic states. This is one step at one site of one model, and another mechanism can be lower. The energies have no vibrations, tunnelling or temperature.", "known_errors": "Against 10 measured activation energies of H₂'s reaction with dangling bonds and of the H's loss, with zero-point terms, HSE06 was 0.35 eV off on average (16% of their size). That missed our marks, but beat predicting no change between like cases. The others' mean misses were: HISS 0.36 eV (17%), r²SCAN 0.39 eV (18%). At the Si and Ge of a channel, its barriers counted from H₂ in the gas were on average 0.33 eV too low (21%), and its energies to free an H atom 0.48 eV too high (18%). Some of the measured barriers count from H₂ dissolved in the oxide, which could move that first error by 0.1 eV (6%) either way. Those are all in Si, SiGe, SiC or SiO₂, and no other material's, passivant's or step's energy was checked. In 162 cases drawn at random, a wider search from another seed found a top over 0.1 eV lower in r²SCAN for 11, by up to 1.05 eV (65% of its barrier). In 124 cases, VASP's r²SCAN barrier on the same structures differed by 0.01 eV on average (0.9%). A site alone was relaxed once from the clean stack's structure, with no search for lower forms. ", "notes": ["In HSE06 and r²SCAN the H that is given off ends bonded to As9, and not as a free atom.", "In HSE06, HISS and LC-ωPBE the start has spin or a change of bonds elsewhere in the stack. Its energy then depends on this thin cell, so no barrier or reaction energy uses it.", "In r²SCAN, r²SCAN+rVV10 and RPBE the start has an electron in the stack's own bands, or on atoms further from the site. Its energy then may depend on this thin cell, so no barrier or reaction energy uses it."], "conventions": "The reaction energy is the end's less the start's. Each is this route's own local minimum, with the reactants or the products side by side, and their lowest form can lie well under it. Atoms keep their numbers in the clean stack, but for added ones and the site's own H, which follow those, and z runs across the layers. Each near atom is given in one periodic image, so a bond may cross the cell's edge. An IAO charge is an atom's charge in our DFT code's intrinsic atomic orbitals.", "bonds_in_HSE06": {"broken": ["N218–H221"], "formed": ["As9–H221", "Hf184–N218"]}, "reverse_barrier_eV": {"HSE06": 0.99, "HISS": 1.12, "LC-ωPBE": 1.2, "r²SCAN": 0.95, "r²SCAN+rVV10": 0.94, "RPBE": 0.77}, "eV over the neutral dangling bond alone and NH₃ in the gas": {"top": {"HSE06": 1.27, "HISS": 1.23, "LC-ωPBE": 1.1, "r²SCAN": 0.97, "r²SCAN+rVV10": 0.7, "RPBE": 1.96}, "end": {"HSE06": 0.29, "HISS": 0.11, "LC-ωPBE": -0.1, "r²SCAN": 0.03, "r²SCAN+rVV10": -0.24, "RPBE": 1.2}}, "paths": {"HSE06": {"distance_along_it_angstrom": [0.0, 0.8, 1.6, 2.41, 2.94, 3.43, 3.9], "uncorrected_energy_eV": [0.0, 0.11, 1.14, 0.78, 0.51, 0.21, 0.17], "lengths_angstrom": {"Ga2–N218": [2.02, 2.04, 1.93, 1.85, 1.88, 1.95, 1.95], "As9–H221": [2.55, 2.29, 1.65, 1.51, 1.51, 1.52, 1.52], "Hf184–N218": [3.26, 3.32, 3.34, 3.25, 2.84, 2.47, 2.41], "N218–H221": [1.02, 1.04, 1.61, 2.46, 2.88, 3.02, 3.08]}}, "r²SCAN": {"distance_along_it_angstrom": [0.0, 0.81, 1.65, 2.28, 2.84, 3.43, 4.01], "uncorrected_energy_eV": [0.0, 0.1, 1.08, 0.8, 0.67, 0.25, 0.14], "lengths_angstrom": {"Ga2–N218": [2.02, 2.04, 1.93, 1.86, 1.85, 1.94, 1.96], "As9–H221": [2.59, 2.31, 1.66, 1.51, 1.51, 1.52, 1.52], "Hf184–N218": [3.27, 3.31, 3.34, 3.28, 3.11, 2.56, 2.42], "N218–H221": [1.02, 1.04, 1.64, 2.31, 2.81, 3.06, 3.08]}}}, "hydrogen's_vibrations_in_r²SCAN": {"moving_atoms_with_all_others_held": ["H221"], "harmonic_modes_per_cm": {"start": [985, 1221, 3231], "top": ["706i", 900, 1308], "end": [541, 602, 2135]}, "zero_point_energy_to_add_eV": {"barrier": {"H": -0.2, "D": -0.142}, "reverse_barrier": {"H": -0.066, "D": -0.047}, "reaction_energy": {"H": -0.134, "D": -0.095}}}, "rates": {"about": "Estimates as (kT/h) exp(−barrier/kT), with any zero-point term above, and with no entropy or tunnelling. They are for atoms that already lie as at that end, so the supply of a reactant isn't in them. A barrier under 0.15 eV has none, nor has a path with no top between its ends, or an end that is held or that lies over a dip. The isotope ratio is from the harmonic partition functions of the modes above. An error of 0.1 eV is a factor of 18 at 125 °C, and of 6 at 400 °C.", "reverse at 125 °C": {"log10_per_second": {"HSE06": 1.2, "HISS": -0.4, "LC-ωPBE": -1.4, "r²SCAN": 1.7, "r²SCAN+rVV10": 1.9, "RPBE": 4.0}, "spread_in_decades": 5.4, "rate_over_that_with_D_for_every_moving_H": 2.1}, "reverse at 400 °C": {"log10_per_second": {"HSE06": 6.2, "HISS": 5.3, "LC-ωPBE": 4.7, "r²SCAN": 6.5, "r²SCAN+rVV10": 6.6, "RPBE": 7.9}, "spread_in_decades": 3.2, "rate_over_that_with_D_for_every_moving_H": 1.7}}, "electrons_in_HSE06": {"gap of GaAs, eV": 1.25, "start": {"iao_charges": {"N218": -0.68, "H219": 0.32, "H220": 0.31, "H221": 0.31, "Ga2": 0.29}, "hirshfeld_spins": {"Ga8": 0.27, "Hf187": 0.12, "As20": 0.1, "As7": 0.07}}, "top": {"iao_charges": {"N218": -0.8, "H219": 0.29, "H220": 0.27, "H221": 0.12, "Ga2": 0.33}, "hirshfeld_spins": {"Ga8": 0.27, "Hf187": 0.14, "As20": 0.11, "As7": 0.08}, "localised orbitals over the valence edge of GaAs": [{"eV": 0.92, "spin": "up", "filling": 1.0, "largest_shares": {"Ga8": 0.25, "As20": 0.12, "Hf187": 0.09, "As7": 0.08}}, {"eV": 1.85, "spin": "down", "filling": 0.0, "largest_shares": {"Ga8": 0.19, "As20": 0.08, "As7": 0.06, "Hf187": 0.05}}]}, "end": {"iao_charges": {"N218": -0.81, "H219": 0.29, "H220": 0.29, "H221": -0.02, "Ga2": 0.32}, "hirshfeld_spins": {"Ga8": 0.27, "Hf187": 0.12, "As20": 0.12, "As7": 0.08}, "localised orbitals over the valence edge of GaAs": [{"eV": 0.8, "spin": "up", "filling": 1.0, "largest_shares": {"Ga8": 0.26, "As20": 0.12, "As7": 0.08, "Hf187": 0.07}}, {"eV": 1.75, "spin": "down", "filling": 0.0, "largest_shares": {"Ga8": 0.19, "As20": 0.08, "As7": 0.06, "O107": 0.05}}]}}, "ends_in_HSE06": {"start": [{"atom": "N218", "bonds_angstrom": {"H220": 1.012, "H219": 1.018, "H221": 1.023, "Ga2": 2.019}, "bond_angles_degrees": [104.1, 106.5, 107.8, 109.4, 112.0, 116.5]}, {"atom": "H219", "bonds_angstrom": {"N218": 1.018}}, {"atom": "H220", "bonds_angstrom": {"N218": 1.012}}, {"atom": "H221", "bonds_angstrom": {"N218": 1.023}}, {"atom": "Ga2", "bonds_angstrom": {"N218": 2.019, "As14": 2.442, "As1": 2.453, "As3": 2.479}, "bond_angles_degrees": [90.4, 99.9, 107.6, 116.1, 116.7, 124.0]}], "end": [{"atom": "N218", "bonds_angstrom": {"H220": 1.015, "H219": 1.017, "Ga2": 1.954, "Hf184": 2.412}, "bond_angles_degrees": [102.8, 103.0, 103.6, 105.3, 105.4, 133.3]}, {"atom": "H219", "bonds_angstrom": {"N218": 1.017}}, {"atom": "H220", "bonds_angstrom": {"N218": 1.015}}, {"atom": "H221", "bonds_angstrom": {"As9": 1.516}}, {"atom": "Ga2", "bonds_angstrom": {"N218": 1.954, "As1": 2.475, "As3": 2.489, "As14": 2.499}, "bond_angles_degrees": [96.8, 105.9, 108.4, 111.5, 116.3, 118.2]}]}, "near_atoms_in_HSE06_angstrom": {"start": {"H221": [-0.99, 0.32, 0.07], "N218": [-1.64, 1.05, -0.25], "As9": [1.43, -0.38, 0.42], "H219": [-1.03, 1.83, -0.49], "H220": [-2.06, 0.7, -1.1], "Ga19": [0.18, -0.41, 2.59], "O153": [-1.22, -0.23, -2.8], "O132": [0.11, 2.35, -2.25], "Ga2": [-3.08, 1.41, 1.11], "Ga8": [2.75, 1.77, 0.46], "As14": [-1.41, 1.51, 2.89], "Ga10": [2.95, -2.26, 0.82], "O105": [-2.34, -2.88, -0.87], "O186": [2.11, -0.02, -3.23], "O138": [-0.23, -2.58, -2.91], "As7": [1.13, 3.74, 0.57], "Hf113": [0.47, -0.92, -3.85], "Hf200": [-2.36, -1.88, -2.68], "Ga4": [-3.09, -2.49, 0.92], "Hf184": [-1.55, 1.92, -3.39], "O209": [-3.28, 2.01, -2.34], "Ga24": [-0.06, 3.59, 2.74], "As3": [-4.56, -0.54, 0.71], "O167": [-4.03, -0.77, -2.5], "O118": [-1.77, 3.89, -2.47], "Hf170": [0.05, 4.53, -2.01], "O164": [-2.9, 0.74, -4.66], "As1": [-4.42, 3.44, 0.78], "Ga28": [-2.84, 1.56, 4.88], "Hf205": [-4.8, 1.24, -3.44], "Ga13": [5.59, -0.41, 2.84]}, "top, those over 0.1 Å from the start": {"H221": [0.0, 0.0, 0.0], "N218": [-1.35, 0.87, -0.17], "As9": [1.49, -0.25, 0.67], "H219": [-0.79, 1.7, -0.37], "H220": [-1.6, 0.48, -1.07], "Ga19": [0.1, -0.36, 2.75], "Ga2": [-2.87, 1.31, 0.93], "Ga8": [2.78, 1.93, 0.47], "As1": [-4.33, 3.36, 0.77]}, "end, those over 0.1 Å from the start": {"H221": [0.78, -0.6, -0.46], "N218": [-1.6, 1.35, -0.61], "As9": [1.67, -0.28, 0.72], "H219": [-0.84, 1.93, -0.26], "H220": [-1.22, 0.41, -0.52], "Ga19": [0.03, -0.38, 2.69], "O153": [-1.15, -0.33, -2.7], "O132": [0.23, 2.41, -2.2], "Ga2": [-3.0, 1.46, 0.75], "Ga8": [2.86, 2.0, 0.41], "As14": [-1.49, 1.56, 2.74], "Ga10": [3.04, -2.35, 0.84], "Hf184": [-1.56, 1.77, -2.98], "O209": [-3.43, 2.09, -2.35], "O118": [-1.76, 3.83, -2.28], "O164": [-2.88, 0.71, -4.52]}}, "run_times": ["r²SCAN relaxation in our DFT code (217 atoms): 143 s on 16 vCPUs (AMD EPYC).", "r²SCAN single point with a search for lower states in our DFT code, 5 runs (216 to 220 atoms): 218 to 403 s each on 32 vCPUs (AMD EPYC, Intel Xeon).", "sketches of the reaction's routes from a model of springs: 5 s on 2 vCPUs (AMD EPYC).", "searches for saddles and their ends with a learned potential, and not DFT (220 atoms): 59 s on one shared H100.", "r²SCAN single point in our DFT code, 4 runs (220 atoms): 79 to 147 s each on 32 vCPUs (AMD EPYC, Intel Xeon).", "r²SCAN relaxation of a reaction's end in our DFT code, 9 runs (216 to 220 atoms): 235 to 406 s each on 32 vCPUs (AMD EPYC, Intel Xeon).", "r²SCAN elastic band in our DFT code (220 atoms): 2,282 s on 32 vCPUs (Intel Xeon).", "HSE06 relaxation in our DFT code (217 atoms): 416 s on 32 vCPUs (AMD EPYC).", "HSE06 single point with a search for lower states in our DFT code, 5 runs (216 to 220 atoms): 64 to 80 s each on one H100.", "HSE06 relaxation of a reaction's end in our DFT code, 3 runs (216 to 220 atoms): 1,020 to 1,146 s each on 32 vCPUs (AMD EPYC, Intel Xeon).", "HSE06 elastic band in our DFT code (220 atoms): 330 s on one H100.", "HISS single point with a search for lower states in our DFT code, 4 runs (216 to 220 atoms): 79 to 109 s each on one H100.", "HISS single point with a search for lower states in our DFT code (217 atoms): 97 s on one H200.", "RPBE single point with a search for lower states in our DFT code, 5 runs (216 to 220 atoms): 167 to 559 s each on 32 vCPUs (AMD EPYC, AMD EPYC 9755, Intel Xeon).", "r²SCAN+rVV10 single point with a search for lower states in our DFT code, 5 runs (216 to 220 atoms): 193 to 576 s each on 32 vCPUs (AMD EPYC, Intel Xeon).", "LC-ωPBE single point with a search for lower states in our DFT code, 4 runs (216 to 220 atoms): 147 to 212 s each on one H100.", "LC-ωPBE single point with a search for lower states in our DFT code (217 atoms): 142 s on one H200.", "r²SCAN displacements of hydrogen in our DFT code, 3 runs (220 atoms): 461 to 602 s each on 32 vCPUs (AMD EPYC 9755, Intel Xeon)."]}